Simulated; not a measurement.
{"formula": "Cs5As2At", "space_group": "I4/mcm", "property": "relaxed structure and formation energy", "method": {"name": "r²SCAN+rVV10", "program": "our DFT code", "known_error": "On compounds with a large volume per atom in our tests, it missed measured formation enthalpies by 0.06 eV per atom and volumes by 1.7% on average."}, "notes": ["A learned potential took the relaxation's first steps, and DFT finished it. No distortion of lower symmetry was looked for, except any that an order of spins or orbitals brings, so the crystal may be unstable against one.", "The values with spin–orbit coupling rest on a further run, with no atom moved. All the others leave it out. In our tests on six compounds, our DFT code and VASP differed by 0.01 eV per atom on average in the coupling's effect on the formation energy.", "The hull is built from a list of measured and predicted phases of these elements, in the same method. Most of those were relaxed by a learned potential and then loosely by DFT, which in a few left the potential's cell as it was.", "A label such as Cs1 counts that element's sites, in the structure's order.", "Our list of phases has no other structure of this formula, so none was compared.", "Nearly all the compounds of At from which the hull is built are copies of like elements' compounds, so a missing competing phase is likelier than usual.", "Spin–orbit coupling, left out unless a result names it, is strong in At. In our r²SCAN tests it raised four astatides' formation energies by 0.2 eV per At atom, lowered KAtF₄'s by as much, and narrowed the astatides' gaps by up to 0.9 eV.", "Astatine has no stable isotope, so this crystal is radioactive."], "caution": "Some of these results are doubtful; see the notes after them.", "values": {"formation_energy_eV_per_atom": -0.798, "energy_above_hull_meV_per_atom": 6, "band_gap_eV": 0.36, "gap_is_direct": false, "least_direct_gap_eV": 0.59, "density_g_per_cm3": 4.53, "volume_Å3_per_atom": 46.97, "magnetic_order": "none", "formation_energy_with_spin_orbit_eV_per_atom": -0.772, "band_gap_with_spin_orbit_eV": 0.35, "least_direct_gap_with_spin_orbit_eV": 0.58, "dimensions_of_bonding": 3, "is_polar": false, "nearest_neighbours_Å": {"As–As": 2.57, "Cs–As": 3.54, "Cs–At": 3.99}, "neighbours": {"Cs1": "4 As at 3.94 Å, 8 Cs at 4.12 Å and 2 At at 4.18 Å [CsAs₄At₂ octahedron]", "Cs2": "3 As (2 at 3.54 and 1 at 3.71 Å) and 2 At at 3.99 Å", "As": "1 As at 2.57 Å and 8 Cs (4 at 3.54, 2 at 3.71 and 2 at 3.94 Å)", "At": "10 Cs (8 at 3.99 and 2 at 4.18 Å)"}, "lowest_mixture_of_other_formulas": [{"formula": "Cs2As", "space_group": "Pnma", "share_of_atoms": 0.75, "formation_energy_eV_per_atom": -0.535, "structure_is_by_analogy": true}, {"formula": "CsAt", "space_group": "Pm-3m", "share_of_atoms": 0.25, "formation_energy_eV_per_atom": -1.614, "structure_is_by_analogy": true}], "energy_above_that_mixture_meV_per_atom": 6}, "structure": {"cell": {"a": 9.483, "c": 16.713}, "sites": [["Cs", "4c", 0, 0, 0], ["Cs", "16l", 0.1818, 0.6818, 0.1326], ["As", "8h", 0.404, 0.904, 0], ["At", "4a", 0, 0, 0.25]], "relaxed_in": "r²SCAN+rVV10", "before_relaxation": {"source": "a guess, made by putting other elements into another crystal's structure, with its cell estimated from like compounds, by learned potentials and a fit to DFT's volumes", "space_group": "I4/mcm", "cell": {"a": 9.571, "c": 17.883}, "sites": [["Cs", "4c", 0, 0, 0], ["Cs", "16l", 0.186, 0.686, 0.1265], ["As", "8h", 0.4064, 0.9064, 0], ["At", "4a", 0, 0, 0.25]]}}, "notes_on_the_results": {"notes": ["With a gap as narrow as this crystal's, r²SCAN+rVV10 can put the wrong valley lowest, as it does in Ge.", "The formation energy is relative to bcc Cs, grey As and solid At₂ (a calculated form, as the solid has never been made).", "The relaxed crystal is itself among the listed phases, one built by analogy with a form of Cs₅As₂I.", "No moments survive from a start with parallel spins.", "The band gap is indirect, from the zone-boundary point k = (0.5, 0.5, 0) to Γ. The least direct gap lies at Γ. Here k is in the reciprocal axes of the conventional cell.", "Spin–orbit coupling changes the gap by at most a third, and on average narrows the direct gaps by under a third of the least one, so the bands are taken not to be inverted by it.", "In r²SCAN+rVV10, a gap as narrow as this crystal's is often half the real one, or less."]}, "run_times": {"relaxation_and_ground_state": ["The learned potential PET-MAD, first guess at the structure, which DFT may not use (16 atoms): 12 s on 4 vCPUs (AMD EPYC).", "Our DFT code, r²SCAN+rVV10 single point, 2 runs (16 atoms, 16 k-points): 53 s and 2.5 min (spin-polarised) on 4 vCPUs (Intel Xeon).", "Our DFT code, r²SCAN+rVV10 relaxation, 3 runs (16 atoms): from 39 s (3×3×3 k-mesh, 2 steps) to 9.4 min (75 k-points, 22 steps) on 16 vCPUs (Intel Xeon), summing to 11 min.", "Our DFT code, r²SCAN+rVV10 single point with band energies, 2 runs (16 atoms, 32 k-points): 37 s (bands at 7 k-points) and 46 s (bands at 29 k-points) on 16 vCPUs (Intel Xeon).", "Our DFT code, r²SCAN+rVV10+SOC single point with band energies, 2 runs (16 atoms, 16 k-points): 4.1 min (bands at 9 k-points) and 20 min (with a search for the band edges over many further k-points) on 16 vCPUs (Intel Xeon).", "Together these used 10 vCPU-hours."]}}